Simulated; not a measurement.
{"material": "amorphous Sn₅₁Ga₃₀Hf₁₉ oxide", "nominal_atomic_percent": {"Ga": 10.53, "Hf": 6.67, "O": 64.91, "Sn": 17.89}, "how_its_cells_were_made": "The learned potential PET-MAD-S 1.6 cooled 6 melts of about 101 atoms (starting temperature 3300 to 3600 K) at 73 to 80 K/ps, with its pressure corrected to DFT's, to 45% of their starting temperature, and then to 300 K in a few ps. VASP, in r²SCAN+rVV10 without spin, then relaxed each glass's atoms and volume at 0 K. Springs kept the hot anions from pairing. So fast a quench leaves more disorder than a real glass has, and the composition may really crystallise or unmix.", "cell": "Number 2 of 6. One cell's values scatter about the glass's.", "atoms_in_the_cell": {"Ga": 10, "Hf": 7, "O": 65, "Sn": 18}, "structure": {"method": "A learned potential's quench, last relaxed in r²SCAN+rVV10 by our DFT code.", "cubic_cell_side_angstrom": 10.793, "positions_angstrom": {"Ga": [[9.28, 2.83, 10.35], [7.71, 3.39, 7.77], [8.3, 3.91, 1.96], [8.95, 0.31, 1.82], [6.24, 8.41, 4.1], [6.42, 0.35, 5.65], [3.04, 9.44, 9.31], [2.72, 5.37, 0.79], [2.0, 8.82, 6.15], [6.32, 8.32, 9.07]], "Hf": [[9.14, 9.17, 5.74], [8.79, 1.94, 4.52], [10.77, 5.61, 1.49], [8.11, 8.01, 1.53], [5.77, 3.59, 4.3], [5.67, 3.35, 0.8], [2.85, 0.25, 1.02]], "O": [[3.75, 0.4, 9.71], [1.98, 1.75, 1.95], [3.66, 6.61, 1.94], [6.75, 2.16, 5.23], [6.47, 4.19, 2.53], [4.03, 4.58, 3.99], [9.35, 10.35, 7.27], [5.26, 6.97, 8.05], [5.73, 1.32, 0.51], [9.89, 9.2, 1.64], [1.73, 8.07, 9.44], [9.05, 0.97, 0.1], [7.46, 9.95, 1.76], [8.94, 3.9, 3.75], [1.62, 10.15, 2.47], [2.25, 7.06, 6.95], [6.15, 7.7, 2.31], [4.2, 2.67, 5.89], [9.49, 9.13, 9.68], [6.85, 5.37, 4.93], [10.6, 1.44, 5.41], [0.01, 6.31, 8.18], [8.88, 2.94, 6.45], [7.43, 1.74, 8.6], [6.39, 4.66, 7.46], [2.89, 9.8, 7.49], [1.17, 5.33, 10.52], [9.22, 6.35, 5.92], [7.62, 1.56, 2.72], [10.6, 6.58, 3.49], [4.83, 2.23, 2.91], [6.84, 10.11, 9.1], [4.62, 8.61, 10.06], [8.58, 5.88, 2.03], [1.67, 4.85, 2.33], [2.21, 8.08, 4.32], [3.59, 6.1, 10.05], [10.02, 3.8, 0.99], [10.08, 1.29, 2.94], [1.94, 2.59, 4.43], [3.69, 3.82, 1.04], [7.06, 8.48, 5.91], [4.96, 7.27, 4.96], [10.17, 1.85, 8.93], [7.0, 7.64, 10.67], [1.97, 2.07, 7.3], [1.96, 5.43, 5.0], [5.17, 3.05, 9.48], [5.81, 5.32, 10.74], [5.67, 10.23, 4.2], [9.71, 6.9, 0.09], [1.1, 7.49, 1.38], [7.64, 3.29, 0.35], [0.19, 8.31, 6.18], [7.78, 7.3, 8.09], [8.84, 4.3, 9.0], [8.14, 0.03, 5.06], [5.27, 0.45, 7.12], [3.18, 4.72, 7.87], [2.31, 10.63, 5.2], [10.47, 9.79, 4.25], [1.6, 10.2, 10.54], [8.17, 7.96, 3.72], [0.63, 4.23, 6.72], [4.36, 10.13, 1.79]], "Sn": [[6.5, 6.61, 6.51], [0.61, 8.49, 3.08], [5.93, 0.41, 2.36], [1.0, 0.74, 3.87], [3.39, 6.51, 3.98], [10.72, 2.4, 7.13], [4.94, 4.99, 8.89], [9.08, 6.28, 9.11], [2.54, 3.78, 6.11], [8.8, 0.1, 9.06], [5.11, 7.18, 0.66], [3.35, 0.82, 6.59], [5.62, 1.0, 9.26], [2.88, 3.26, 2.81], [0.44, 6.28, 6.13], [0.28, 8.69, 10.72], [1.96, 6.21, 8.79], [8.65, 5.94, 4.08]]}}, "density": {"method": "The volume that VASP's r²SCAN+rVV10 gave after the learned potential's quench.", "known_error": "It was 4% from the measured density (root mean square) in 45 oxide glasses and dense films.", "g_per_cm3": 6.77}, "thermal_conductivity": {"method": "Calculated by the harmonic theory of Allen and Feldman, in r²SCAN+rVV10 without spin, by our plane-wave PAW DFT code. That relaxed the cell's atoms again at its volume, to 0.003 eV/Å, and found its force constants by perturbation theory, at 500 eV and Γ. They were interpolated to 4×4×4 wavevectors, with the long-ranged forces of the Born charges. A mode's diffusivity sums its couplings to the others by the heat flux, and we gave that sum's delta function a Gaussian's standard deviation of 1.1 meV, which is four spacings of the lower half of the modes. The modes have Bose–Einstein statistics, and the structure is frozen at every temperature. Anharmonicity, the long free paths of sound waves, any electrons' heat and a film's interfaces are left out.", "known_error": "It usually reads low, and it failed its check on films. For about 55 bulk oxide glasses at room temperature, it gave a median 0.8 of the measured value, and 0.65 to 1.1 for eight in ten. About a quarter of those were measured as diffusivities, which we multiplied by our own heat capacities. For 19 oxide and nitride films the median was 0.8 too, but that range was 0.5 to 1.6, and it predicted the changes between one laboratory's films no better than assuming none. In–Zn and In–Ga–Zn oxides read 0.45 to 0.75, and no oxide of Hf or Zr could be checked. Other temperatures are nearly unchecked, and the cold values can be much lower still, as Si₃N₄'s was at 100 K.", "at_300_k_w_per_m_k": 0.793, "along_x_y_and_z_at_300_k_w_per_m_k": [0.792, 0.785, 0.801], "by_temperature_w_per_m_k": {"100 K": 0.404, "150 K": 0.551, "200 K": 0.659, "250 K": 0.737, "300 K": 0.793, "400 K": 0.863, "500 K": 0.903, "600 K": 0.926}}, "dielectric_response": {"method": "Perturbation theory in r²SCAN+rVV10 by our DFT code, on a shifted 2×2×2 mesh, with the ions' part from the harmonic modes at Γ. One soft mode can dominate that part in a cell.", "known_error": "These weren't themselves checked against measurements. In 356 oxide cells both constants were a median 2% above those of a method in VASP, whose static constant erred by about 25% against measured oxides. That one was 1.6 to 1.8 times too high for five of nine films with much La or Zr, and only 0.4 to 0.6 of the four highest measured constants, those of Nb₂O₅, SrTa₂O₆, LaLuO₃ and a bismuth borate.", "electronic_dielectric_constant": 4.07, "static_dielectric_constant": 13.5, "mean_born_charges_e": {"Ga": 3.11, "Hf": 4.86, "O": -2.14, "Sn": 4.12}}, "run_times": ["r²SCAN+rVV10 relaxation, perturbation theory with a field and Allen–Feldman sums in our DFT code (100 atoms): 724 s on 16 vCPUs (AMD EPYC)."]}